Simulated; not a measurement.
{"formula": "Cu2ZnGeSe4", "space_group": "I-4", "property": "the gap, split-off energies, and Rashba and valley splittings of an insulator", "method": {"name": "a study of the band edges with spin–orbit coupling, starting from the crystal as relaxed in r²SCAN", "program": "dft", "settings": {"functional": "r2SCAN"}, "run_in": "r²SCAN with spin–orbit coupling", "as_run": ["The DFT code calculated the crystal again in r²SCAN with spin–orbit coupling, self-consistently and with no atom moved."], "in_general": "The DFT code finds the band edges self-consistently with spin–orbit coupling, on the ground state's structure. A Rashba or other linear coefficient is half the slope at which the spins' branches part, from where time reversal joins them. In r²SCAN, split-off energies lie typically 5% under the measurements in Carrier and Wei (arXiv:cond-mat/0403409). One giant Rashba splitting matches Sakano's photoemission (arXiv:1205.3005). The gaps are too narrow. The DFT code gives the levels and spins. Our own scripts take their differences and slopes, and take the crystal field out of a split-off energy by Hopfield's model."}, "notes": ["The DFT code calculated the crystal again in r²SCAN with spin–orbit coupling, self-consistently and with no atom moved."], "values": {"band_gap_with_spin–orbit_coupling_in_r²SCAN_in_eV": 0.28, "split-off_energy_of_the_valence_edge_in_r²SCAN_in_eV": 0.155, "spin_splitting_at_the_valence_edge_in_r²SCAN_in_meV": 0, "linear_coefficient_of_the_valence_edge's_spin_splitting_in_r²SCAN_in_eV_Å": 0.13, "share_of_Rashba's_pattern_in_the_valence_edge's_spins_in_r²SCAN_in_%": 0, "share_of_the_valence_edge's_spins_on_one_axis_in_r²SCAN_in_%": 50, "overall_share_of_the_valence_edge's_spins_on_one_axis_in_r²SCAN_in_%": 50, "split-off_energy_of_the_conduction_edge_in_r²SCAN_in_eV": null, "spin_splitting_at_the_conduction_edge_in_r²SCAN_in_meV": 0, "linear_coefficient_of_the_conduction_edge's_spin_splitting_in_r²SCAN_in_eV_Å": 0.15, "share_of_Rashba's_pattern_in_the_conduction_edge's_spins_in_r²SCAN_in_%": 0, "share_of_the_conduction_edge's_spins_on_one_axis_in_r²SCAN_in_%": 50, "overall_share_of_the_conduction_edge's_spins_on_one_axis_in_r²SCAN_in_%": 50, "valley_splitting_of_the_valence_edge_in_r²SCAN_in_meV": 0}, "structure": {"cell": {"a": 5.599, "c": 11.109}, "sites": [["Cu", "2a", 0, 0, 0], ["Cu", "2c", 0, 0.5, 0.25], ["Zn", "2b", 0, 0, 0.5], ["Ge", "2d", 0, 0.5, 0.75], ["Se", "8g", 0.2462, 0.2452, 0.1256]], "relaxed_in": "r²SCAN", "starting_structure": "a calculated one from the Open Quantum Materials Database"}, "notes_on_the_results": {"notes": ["Band gap with the coupling: 0.28 eV, direct, at Γ, against 0.31 eV without it.", "Without the coupling, the valence edge at Γ has three levels within 81 meV. With it, the second pair of levels there lies 61 meV lower than the first, and the third 197 meV lower. That fits one threefold level which the crystal field has split, with a split-off energy of 155 meV, though the levels' orbitals weren't examined.", "Without the coupling, the conduction edge isn't a threefold level that lies clear of the other bands, so it gets no split-off energy.", "Spins at the valence edge: the band's two branches lie within 1 meV of each other. Near Γ they part by 2αk, with a linear coefficient α of 0.13 eV Å across [0 0 1] and next to nothing along it. The spins turn the opposite way to k as k goes round the point, in Dresselhaus's pattern. Their component along any one axis makes up at most 50% of their squared length, with each direction of k weighted by its splitting squared. Rashba's pattern makes up 0% of the spins' squared length, with the same weights.", "Spins at the conduction edge: the band's two branches lie within 1 meV of each other. Near Γ they part by 2αk, with a linear coefficient α of 0.15 eV Å across [0 0 1] and next to nothing along it. The spins turn the opposite way to k as k goes round the point, in Dresselhaus's pattern. Their component along any one axis makes up at most 50% of their squared length, with each direction of k weighted by its splitting squared. Rashba's pattern makes up 0% of the spins' squared length, with the same weights."]}, "run_times": {"this_calculation": ["r²SCAN+SOC single point with band energies (8 atoms, 5×5×5 k-mesh, with a search for the band edges over many further k-points): 17 s on 16 vCPUs (AMD EPYC)."]}}